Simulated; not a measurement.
{"formula": "Ag4AuBi", "space_group": "Pmma", "property": "Bader charges", "method": {"name": "r²SCAN, with Bader's analysis of the density", "program": "our DFT code", "known_error": "In our tests on over 100 crystals, our DFT code's and VASP's mean charges of an element differed by 0.01 e in the median, and by about 0.3 e at most, in perchlorates, where our DFT code's match a calculation with all the electrons."}, "notes": ["A Bader charge is not an oxidation state: in a salt it's usually smaller, and in an alloy it also counts how the atoms share the space.", "Our own script averages the atoms' charges, and gives any maximum of the density on a bond between two like atoms of a non-metal or metalloid to those atoms.", "Electrons between the atoms, as in an electride, count as an atom's unless the density has a maximum there.", "The values leave out spin–orbit coupling."], "structure": {"cell": {"a": 7.915, "b": 4.259, "c": 7.235}, "sites": [["Ag", "2a", 0, 0, 0], ["Ag", "2f", 0.25, 0.5, 0.0186], ["Ag", "4j", 0.0218, 0.5, 0.7014], ["Au", "2e", 0.25, 0, 0.7323], ["Bi", "2e", 0.25, 0, 0.3386]], "relaxed_in": "r²SCAN", "starting_structure": "a calculated one from the Alexandria database"}, "values": {"mean_charges_e": {"Ag": 0.05, "Au": -0.45, "Bi": 0.25}, "mean_basin_volumes_Å3": {"Ag": 18.4, "Au": 21.6, "Bi": 26.7}}, "ground_state": {"method": "r²SCAN", "program": "our DFT code", "energy_above_hull_meV_per_atom": 99, "magnetic_order": "none"}, "run_times": {"this_property": ["Our DFT code, r²SCAN single point with Bader charges (12 atoms, 360 k-points): 85 s on 4 vCPUs (Intel Xeon)."]}}